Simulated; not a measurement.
{"material": "amorphous Sn₇₄In₁₅Zn₁₁ oxide", "nominal_atomic_percent": {"In": 5.33, "O": 64.48, "Sn": 26.29, "Zn": 3.91}, "how_its_cells_were_made": "The learned potential PET-MAD-S 1.6 cooled 6 melts of about 100 atoms (starting temperature 3400 to 3800 K) at 75 to 250 K/ps, with its pressure corrected to DFT's, to 45% of their starting temperature, and then to 300 K in a few ps. VASP, in r²SCAN+rVV10 without spin, then relaxed each glass's atoms and volume at 0 K. Springs kept the hot anions from pairing. So fast a quench leaves more disorder than a real glass has, and the composition may really crystallise or unmix.", "cell": "Number 3 of 6. One cell's values scatter about the glass's.", "atoms_in_the_cell": {"In": 6, "O": 65, "Sn": 26, "Zn": 4}, "structure": {"method": "A learned potential's quench, last relaxed in r²SCAN+rVV10 by our DFT code.", "cubic_cell_side_angstrom": 10.808, "positions_angstrom": {"In": [[0.63, 0.76, 3.26], [0.22, 8.54, 9.26], [8.0, 7.71, 7.13], [5.4, 4.57, 2.59], [8.83, 6.2, 4.29], [5.68, 2.44, 7.31]], "O": [[1.49, 7.93, 1.68], [6.6, 3.15, 5.5], [8.47, 8.5, 1.25], [1.76, 5.1, 8.18], [9.35, 8.94, 6.09], [4.69, 7.75, 4.26], [9.58, 4.04, 4.5], [1.19, 8.08, 7.49], [1.53, 4.88, 0.94], [1.28, 3.0, 10.03], [7.16, 2.89, 9.63], [0.97, 0.87, 0.94], [7.36, 1.15, 7.69], [6.71, 8.1, 9.16], [5.76, 4.5, 7.66], [7.4, 5.53, 9.87], [1.97, 1.5, 4.93], [3.71, 2.87, 6.39], [6.19, 6.94, 6.42], [7.79, 8.24, 4.0], [10.01, 6.56, 0.15], [1.72, 7.15, 9.91], [0.81, 3.16, 6.74], [2.32, 10.43, 2.77], [4.61, 1.5, 4.22], [0.93, 10.19, 5.66], [5.47, 9.82, 2.79], [6.78, 5.84, 3.65], [10.33, 0.9, 8.19], [1.99, 7.8, 4.37], [4.08, 8.26, 8.36], [3.83, 6.09, 2.37], [4.18, 3.05, 9.19], [4.24, 6.07, 10.08], [8.31, 10.07, 9.65], [5.23, 10.16, 10.0], [1.95, 4.68, 4.39], [1.08, 2.74, 2.72], [2.2, 1.28, 8.01], [9.85, 4.15, 8.77], [9.43, 0.15, 2.55], [6.58, 9.38, 6.82], [3.55, 6.63, 6.38], [7.09, 0.86, 1.18], [8.94, 2.91, 6.72], [4.83, 0.55, 7.74], [8.26, 5.62, 6.29], [7.41, 0.55, 4.52], [10.64, 6.3, 5.73], [3.49, 1.12, 0.4], [3.7, 3.21, 2.35], [9.28, 7.57, 8.72], [3.69, 9.73, 5.73], [7.21, 2.76, 2.93], [10.66, 9.43, 0.34], [4.6, 4.7, 4.59], [3.63, 8.47, 0.72], [6.01, 3.89, 0.8], [9.38, 3.95, 1.1], [6.2, 7.33, 0.98], [10.42, 8.8, 3.67], [9.29, 1.61, 10.58], [9.93, 1.08, 4.92], [2.0, 10.08, 9.7], [10.21, 6.11, 2.83]], "Sn": [[8.8, 2.22, 8.62], [6.07, 0.89, 3.0], [8.84, 10.56, 0.67], [6.17, 7.93, 2.89], [10.34, 7.82, 1.85], [3.15, 3.03, 4.33], [6.26, 5.1, 5.79], [7.77, 2.81, 0.83], [0.48, 8.26, 5.6], [8.11, 7.25, 10.4], [2.04, 9.86, 0.91], [6.66, 10.31, 8.57], [4.84, 8.34, 6.4], [2.69, 6.56, 0.79], [3.18, 6.25, 4.38], [5.71, 4.52, 9.69], [10.13, 4.56, 6.65], [2.48, 3.3, 8.03], [0.58, 1.13, 6.48], [5.03, 8.09, 10.21], [2.64, 6.84, 8.15], [8.34, 2.45, 4.77], [2.23, 2.61, 1.05], [8.88, 9.95, 4.36], [3.62, 0.51, 9.34], [10.67, 4.64, 10.55]], "Zn": [[3.66, 0.76, 5.94], [0.3, 4.43, 3.19], [0.52, 1.09, 9.85], [3.31, 9.32, 3.9]]}}, "density": {"method": "The volume that VASP's r²SCAN+rVV10 gave after the learned potential's quench.", "known_error": "It was 4% from the measured density (root mean square) in 45 oxide glasses and dense films.", "g_per_cm3": 6.68}, "thermal_conductivity": {"method": "Calculated by the harmonic theory of Allen and Feldman, in r²SCAN+rVV10 without spin, by our plane-wave PAW DFT code. That relaxed the cell's atoms again at its volume, to 0.003 eV/Å, and found its force constants by perturbation theory, at 500 eV and Γ. They were interpolated to 4×4×4 wavevectors, with the long-ranged forces of the Born charges. A mode's diffusivity sums its couplings to the others by the heat flux, and we gave that sum's delta function a Gaussian's standard deviation of 1.1 meV, which is four spacings of the lower half of the modes. The modes have Bose–Einstein statistics, and the structure is frozen at every temperature. Anharmonicity, the long free paths of sound waves, any electrons' heat and a film's interfaces are left out.", "known_error": "It usually reads low, and it failed its check on films. For about 55 bulk oxide glasses at room temperature, it gave a median 0.8 of the measured value, and 0.65 to 1.1 for eight in ten. About a quarter of those were measured as diffusivities, which we multiplied by our own heat capacities. For 19 oxide and nitride films the median was 0.8 too, but that range was 0.5 to 1.6, and it predicted the changes between one laboratory's films no better than assuming none. In–Zn and In–Ga–Zn oxides read 0.45 to 0.75, and no oxide of Hf or Zr could be checked. Other temperatures are nearly unchecked, and the cold values can be much lower still, as Si₃N₄'s was at 100 K.", "cautions": ["Some of these results are doubtful; see the notes after them."], "at_300_k_w_per_m_k": 0.837, "along_x_y_and_z_at_300_k_w_per_m_k": [0.798, 0.858, 0.854], "by_temperature_w_per_m_k": {"100 K": 0.461, "150 K": 0.61, "200 K": 0.714, "250 K": 0.787, "300 K": 0.837, "400 K": 0.898, "500 K": 0.932, "600 K": 0.952}, "notes_on_the_results": {"cautions": ["In this cell, the Bragg reflections are near or over our limit for a glass, so there may be some crystalline order."]}}, "dielectric_response": {"method": "Perturbation theory in r²SCAN+rVV10 by our DFT code, on a shifted 2×2×2 mesh, with the ions' part from the harmonic modes at Γ. One soft mode can dominate that part in a cell.", "known_error": "These weren't themselves checked against measurements. In 356 oxide cells both constants were a median 2% above those of a method in VASP, whose static constant erred by about 25% against measured oxides. That one was 1.6 to 1.8 times too high for five of nine films with much La or Zr, and only 0.4 to 0.6 of the four highest measured constants, those of Nb₂O₅, SrTa₂O₆, LaLuO₃ and a bismuth borate.", "electronic_dielectric_constant": 4.44, "static_dielectric_constant": 19.9, "mean_born_charges_e": {"In": 3.38, "O": -2.11, "Sn": 4.14, "Zn": 2.29}}, "notes_on_the_results": {"remarks": ["1 of the 6 melts showed Bragg peaks at first, and ended amorphous only when cooled again, faster."]}, "run_times": ["r²SCAN+rVV10 relaxation, perturbation theory with a field and Allen–Feldman sums in our DFT code (101 atoms): 636 s on 16 vCPUs (AMD EPYC)."]}